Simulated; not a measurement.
{"formula": "Sr4RuO6", "space_group": "R-3c", "property": "lattice thermal conductivity", "of": {"temperature_K": 600}, "method": {"name": "the phonons' Boltzmann equation with three-phonon, four-phonon and isotope scattering but none by spins, and wave-like tunnelling between branches, on forces from r²SCAN", "program": "The DFT code, phono3py 4.13 and FourPhonon 1.3, with our own scripts for the force constants", "known_error": "In our test of r²SCAN near 300 K on 7 crystals with such strongly damped phonons, it was typically a factor of 1.4 from the measured value, and mostly too low. None of those was a metal or a magnet, or held hydrogen."}, "notes": ["The crystal is taken as perfectly ordered, and any mixing of its elements on one kind of site, as in a solid solution, would usually lower the conductivity, and greatly if their masses differ widely.", "The conductivity is a mean over directions, for the perfect lattice as it is at 0 K, whether or not that survives to this temperature.", "The force constants were fitted to the forces in 64 randomly displaced supercells, with Born charges found by perturbation theory with PBEsol+U, on the crystal as relaxed in that, with a U of 3.5 eV on Ru.", "The forces are those of the antiferromagnetic state that was calculated, at 0 K. Heat that the spins carry is left out, and so is their scattering of phonons. That scattering would lower the lattice's part, above all where the spins are disordered. In our test at 300 K, MnF₂, MnO and MnTe, and NiO and Fe₂O₃ with a U, came out at 0.7 to 1.4 times their measured conductivities, but Cr₂O₃ at 3.4 times.", "The strongest bonds set the cubic forces' share, which says little of a loosely held atom.", "The carriers' medians are weighted by the heat that each mode carries, and that of the free path needn't be the product of the other two. These medians follow whichever modes still carry the heat, so more scattering can raise them.", "Branches are counted from the lowest at each wavevector.", "The phonons' mesh has 375 wavevectors, and a listed mode's share of the heat is that of all its equivalent wavevectors together. The modes nearest Γ also stand for the longer waves that the mesh misses, so their shares, and those of the lowest frequencies, depend on the mesh.", "Tunnelling between branches is in the conductivity, and is left out of the shares of the heat and of the medians.", "The grains' walls are taken to scatter every phonon. The values by axis within one grain have the bulk crystal's tunnelling.", "An element's sites are numbered in the order in which the structure lists them.", "The heat capacity and the diffusivity too are the vibrations' alone.", "Wavevectors q are in the reciprocal axes of the conventional cell.", "The remaining notes are on the crystal's structure and ground state.", "r²SCAN can choose the wrong magnetic order, or give one to a crystal that really has none."], "caution": "Some of these results are doubtful; see the notes after them.", "structure": {"cell": {"a": 9.791, "c": 11.758}, "sites": [["Sr", "6a", 0, 0, 0.25], ["Sr", "18e", 0.3639, 0, 0.25], ["Ru", "6b", 0, 0, 0], ["O", "36f", 0.0275, 0.1842, 0.4018]], "relaxed_in": "r²SCAN", "starting_structure": "a calculated one from the Alexandria database"}, "values": {"conductivity_W_per_m_K": 2.4, "conductivity_by_axis_W_per_m_K": {"a": 2.2, "b": 2.2, "c": 2.7}, "isotopically_pure_conductivity_W_per_m_K": 2.4, "conductivity_in_100_nm_grains_W_per_m_K": 2.0, "conductivity_by_axis_within_one_100_nm_grain_W_per_m_K": {"a": 1.9, "b": 1.9, "c": 2.4}, "frequency_below_which_heat_is_carried_in_100_nm_grains_cm-1": {"50%": 78, "90%": 258}, "percent_of_heat_by_the_lowest_three_branches_in_100_nm_grains": 60, "lattice_thermal_diffusivity_mm2_per_s": 0.88, "isochoric_heat_capacity_MJ_per_m3_K": 2.68, "heat_carriers": {"median_free_path_nm": 12, "median_speed_km_per_s": 2.9, "median_lifetime_ps": 3.1, "percent_of_heat_capacity_that_carries_half_the_heat": 0.86}, "frequency_below_which_heat_is_carried_cm-1": {"50%": 66, "90%": 230}, "percent_of_heat_by_frequency_cm-1": {"0 to 50": 36, "50 to 100": 36, "100 to 150": 11, "150 to 200": 4, "200 to 250": 4, "250 to 300": 1, "300 to 350": 1, "350 to 400": 1, "400 to 450": 2, "over 450": 4}, "percent_of_heat_by_branch": {"1": 21, "2": 21, "3": 25, "4": 3, "5": 5, "6": 1, "7 to 66": 25}, "modes_that_carry_the_most_heat": [{"branch": 3, "at": "q = (1/5, 0, 0)", "equivalent_wavevectors": 6, "frequency_cm-1": 42, "speed_km_per_s": 5.3, "lifetime_ps": 10, "percent_of_heat": 6.4}, {"branch": 1, "at": "q = (1/5, 0, 0)", "equivalent_wavevectors": 6, "frequency_cm-1": 23, "speed_km_per_s": 2.9, "lifetime_ps": 22, "percent_of_heat": 4.0}, {"branch": 3, "at": "q = (0, 0, 1/5)", "equivalent_wavevectors": 2, "frequency_cm-1": 36, "speed_km_per_s": 6.2, "lifetime_ps": 15, "percent_of_heat": 3.0}, {"branch": 3, "at": "q = (1/5, 0, 1/5)", "equivalent_wavevectors": 6, "frequency_cm-1": 55, "speed_km_per_s": 5.5, "lifetime_ps": 5.3, "percent_of_heat": 3.0}, {"branch": 2, "at": "q = (1/5, 0, 0)", "equivalent_wavevectors": 6, "frequency_cm-1": 26, "speed_km_per_s": 3.2, "lifetime_ps": 12, "percent_of_heat": 2.8}, {"branch": 3, "at": "q = (0, 1/5, 1/5)", "equivalent_wavevectors": 6, "frequency_cm-1": 54, "speed_km_per_s": 5.4, "lifetime_ps": 4.8, "percent_of_heat": 2.5}, {"branch": 2, "at": "q = (1/5, 0, 1/5)", "equivalent_wavevectors": 6, "frequency_cm-1": 32, "speed_km_per_s": 3.2, "lifetime_ps": 11, "percent_of_heat": 2.1}, {"branch": 1, "at": "q = (0, 1/5, 1/5)", "equivalent_wavevectors": 6, "frequency_cm-1": 30, "speed_km_per_s": 3.1, "lifetime_ps": 12, "percent_of_heat": 2.1}], "heat_capacity_weighted_anharmonic_linewidth_percent_of_frequency": 4.6, "cubic_forces_at_classical_thermal_displacements_percent_of_harmonic": 21, "four_phonon_percent_of_heat_carrying_phonons_scattering": 8, "tunnelling_percent_of_conductivity": 25}, "ground_state": {"method": "r²SCAN", "program": "dft", "energy_above_hull_meV_per_atom": 0, "magnetic_order": "antiferromagnetic"}, "notes_on_the_results": {"notes": ["The conductivity would be 7% higher without four-phonon scattering, and unchanged in the relaxation-time approximation.", "Our own correction for the longest sound waves, which phono3py's mesh samples poorly, gives 10% of the conductivity.", "Tunnelling isn't calculated again for the mean values without four-phonon scattering, with one isotope of each element and in grains, but is held at 0.58 W/(m K).", "By the fitted force constants, the lowest optical mode at Γ is 85 cm⁻¹, moving the atoms mostly perpendicular to c, with 88% of its kinetic energy on Sr (60% on Sr1 and 28% on Sr2) and 12% on O; and the lowest mode of the waves that double the cell, at q = (1/2, 0, 1/2), is 64 cm⁻¹, moving the atoms mostly perpendicular to c, with 78% of its kinetic energy on Sr (51% on Sr2 and 27% on Sr1) and 12% on O.", "At 600 K its phonons are strongly damped. Heat then also shifts their frequencies, which is left out, and can change the value by a third or more.", "A separate calculation of its harmonic spectrum, by frozen waves, found no imaginary mode at its own wavevectors.", "The remaining notes are on the crystal's structure and ground state.", "Without a U, the gap in r²SCAN of a compound with moments on an open d shell can be several times too narrow.", "The ground state leaves out spin–orbit coupling, which is strong on Ru, and can change or remove the moments, and with them the order and any gap."]}, "run_times": {"this_property": ["Drawing of randomly displaced supercells: 3 s on 4 vCPUs (AMD EPYC).", "r²SCAN single point, 68 runs (spin-polarised): from 19 s (88 atoms, 4 k-points) to 2.7 min (110 atoms, 12 k-points) on 16 vCPUs (AMD EPYC), summing to 72 min.", "PBEsol+U single point, 4 runs (22 atoms, spin-polarised): from 7 s to 16 s (both of those: 32 k-points) on 4 vCPUs (AMD EPYC), summing to 39 s.", "PBEsol+U single point (22 atoms, 128 k-points, spin-polarised): 12 s on 16 vCPUs (AMD EPYC).", "PBEsol+U search for the lowest filling of the orbitals, 2 runs (22 atoms, 3×3×3 k-mesh, spin-polarised, light settings): 12 s to 2.0 min each on 4 vCPUs (AMD EPYC).", "PBEsol+U relaxation (22 atoms, 32 k-points, spin-polarised, 5 steps): 9 s on 16 vCPUs (AMD EPYC).", "PBEsol+U single point with band energies, 2 runs (22 atoms, 128 k-points, spin-polarised): 12 s (bands at 13 k-points) and 26 s (bands at 55 k-points) on 16 vCPUs (AMD EPYC).", "PBEsol+U DFPT permittivity and Born charges with their ground state (22 atoms, 108 k-points, 144-point k-mesh for the field's response in a reduced basis, spin-polarised): 5.8 min on 16 vCPUs (AMD EPYC).", "phono3py and FourPhonon, phonon Boltzmann transport with three-phonon scattering and randomly sampled four-phonon processes, after a fit of force constants to given forces (22 atoms, 375 three-phonon q-points): 5.3 min on 16 vCPUs (Intel Xeon).", "Together these used 23 vCPU-hours."]}}